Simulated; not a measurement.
{"formula": "V4C2As", "space_group": "Pnma", "property": "magnetic ground state among collinear orders", "method": {"name": "r²SCAN", "program": "dft", "known_error": "On metals of V to Ni other than oxides and halides in our tests, it told rightly whether a magnet has a net moment or is an antiferromagnet in 82 of 96, made strong magnets' net moments 14% too large on average, and gave moments to 13 of 22 that have no magnetic order. Its competing phases and elements may have used any of our builds. Put on one zero, their energies agreed within 0.13 meV per atom in nine of ten, but about one magnetic run in fifty ended in another state."}, "notes": ["The moments are spins alone, and a site's is that within a sphere whose radius is about 0.4 of its atom's shortest bond.", "A label such as V1 counts that element's sites, in the structure's order.", "Plain r²SCAN's moments in the antiferromagnetic metals that we tested were about right where the measured ones are large, but 1 to 2 μB too high where those are about 2 μB or less. Plain r²SCAN also gives moments, small or large, to many metals that have no magnetic order."], "caution": "Some of these results are doubtful; see the notes after them.", "values": {"magnetic_order": "antiferromagnetic", "kind_of_order_is_decided_in_this_method": false, "net_moment_μB_per_formula_unit": 0.0, "site_moments_μB": {"V1": [0.09, -0.09, 0.0], "V2": [0.04, -0.04], "V3": [0.53, -0.53], "V4": [0.09, -0.09]}, "list_of_orders": [{"order": "the ground state's order (spins opposed in all of the V3–V3 pairs at 3.00 Å and half at 5.34 Å)", "energy_meV_per_magnetic_atom": -1.1}, {"order": "spins opposed in all of the V3–V3 pairs at 3.00 Å and all at 5.34 Å (0.3 μB on V)", "energy_meV_per_magnetic_atom": -0.9}, {"order": "no moments", "energy_meV_per_magnetic_atom": 0}]}, "structure": {"cell": {"a": 9.362, "b": 3.008, "c": 11.095}, "sites": [["V", "4c", 0.0327, 0.25, 0.2156], ["V", "4c", 0.1157, 0.25, 0.9765], ["V", "4c", 0.1972, 0.25, 0.6354], ["V", "4c", 0.4135, 0.25, 0.93], ["C", "4c", 0.4149, 0.25, 0.5971], ["C", "4c", 0.4494, 0.25, 0.1081], ["As", "4c", 0.2655, 0.25, 0.3258]], "relaxed_in": "r²SCAN", "starting_structure": "a calculated one from the Alexandria database"}, "ground_state": {"method": "r²SCAN", "program": "dft", "energy_above_hull_meV_per_atom": 42}, "notes_on_the_results": {"notes": ["By their coarse meshes of k-points, the list's energies can be several meV off.", "The magnetic order is undecided, since the lowest states are too close to rank with confidence. The values are for one of them. Spins are opposed in all of the V3–V3 pairs at 3.01 Å. Only some starts reach its moments, and DFT often gives such a metal moments that the real one lacks, so this one's may not be real.", "This is the lowest state found from 13 collinear starts. The list's distances and energies, per magnetic atom, are from rougher runs with fewer k-points, on the structure relaxed from parallel spins. With the two compared states relaxed and with the full k-points, this state lies 3.5 meV per magnetic atom below the state without moments. The atoms that count as magnetic here are 1/4 of the V."]}}